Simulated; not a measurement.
{"formula": "MnFe8", "space_group": "I4/mmm", "property": "pair of antisites", "of": {"defect": "Fe and Mn on each other's sites", "charge": 0}, "method": {"name": "r²SCAN supercell, relaxed in a fixed cell", "program": "dft", "known_error": "It wasn't checked against measurement; in our tests larger cells changed it by up to 0.52 eV, and may change it by more where the two atoms aren't neighbours or leave their sites."}, "notes": ["Two nearby atoms of unlike elements, from among Fe and Mn, were exchanged in a ferrimagnetic supercell of 72 atoms that repeats every 10.4 Å, and all atoms were relaxed in the fixed cell.", "An element's sites are numbered in the order in which the structure lists them.", "The remaining notes are on the crystal's structure and ground state.", "r²SCAN puts the magnetic metals Cr, Fe and Co too low in energy beside many of their compounds, so one that has been made can seem unstable, most of all where that element is among its competing phases.", "r²SCAN can give a metal moments that are too large, or that the real one lacks, and can choose the wrong order."], "caution": "The crystal's structure or ground state is in some doubt; see the notes after the results.", "structure": {"cell": {"a": 8.434, "c": 3.007}, "sites": [["Mn", "2a", 0, 0, 0], ["Fe", "8h", 0.3297, 0.3297, 0], ["Fe", "8i", 0.3335, 0, 0]], "relaxed_in": "r²SCAN", "starting_structure": "a calculated one from the Alexandria database"}, "values": {"energy_to_exchange_two_nearby_atoms_eV": -0.18}, "ground_state": {"method": "r²SCAN", "program": "dft", "energy_above_hull_meV_per_atom": 47, "magnetic_order": "ferrimagnetic"}, "notes_on_the_results": {"notes": ["The cheapest pair is Fe1–Mn (2.53 Å), whose exchange takes −0.18 eV. Since that is below zero, the crystal is lower with some atoms exchanged than in this order.", "The mean distance to the atoms that were nearest to each site goes from 2.48 to 2.52 Å with Mn on Fe1's site (1 Mn and 7 Fe) and from 2.62 to 2.61 Å with Fe on Mn's site (1 Mn and 11 Fe, which end at 2.44 to 2.88 Å).", "The exchanged atoms' moments: Mn +3.2 μB, against −3.6 on its own site; Fe +2.7 μB, against +2.7 on its own site. Each is counted in a sphere whose size follows the atom's shortest bond, so part of a change can come from that. It changes the crystal's net moment by +8.06 μB.", "A learned potential (PET-OMat) gave DFT its first guesses, and found no other low minimum by pushing the atoms around this pair, leaving aside any in which it goes back. Also relaxed: Fe2–Mn (2.81 Å), 0.13 eV higher.", "The remaining notes are on the crystal's structure and ground state.", "The crystal's relaxation moved far from the starting structure."]}, "run_times": {"this_property": ["The learned potential PET-OMat, relaxations of a supercell with an antisite pair (72 atoms, 2 defect positions): 29 s on 16 vCPUs (AMD EPYC).", "r²SCAN relaxation in a fixed cell, 5 runs (72 atoms, 3×3×3 k-mesh, spin-polarised): from 88 s to 3.9 min (both of those: 4 steps) on 16 vCPUs, summing to 11 min.", "r²SCAN single point, 6 runs (72 atoms, spin-polarised): from 69 s (3×3×3 k-mesh) to 11 min (192 k-points) on 16 vCPUs, summing to 25 min.", "r²SCAN single point, 2 runs (9 atoms, spin-polarised): 31 s (1,536 k-points) and 32 s (216 k-points) on 4 vCPUs (AMD EPYC 9R45).", "Together these used 9.7 vCPU-hours.", "Its runs, timed or not, include those on the perfect crystal."]}}